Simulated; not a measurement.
{"formula": "CaAgCu2Cl6", "space_group": "P-1", "property": "orbital make-up of the electronic states", "method": {"name": "r²SCAN+U (U = 3 eV on Cu), with Löwdin's projections of the states", "program": "our DFT code", "known_error": "In our tests on eleven compounds of Cr to Ni, VASP's U, which acts on other orbitals than our DFT code's, gave the d states 1 to 9 points more of the valence edge, in one made the lowest empty state another band's, and moved the d states' centre up by up to 0.4 eV and the anion's p down by up to 0.6 in the five where those were compared, while another choice of orbitals often changes a share by 10 to 60% of itself."}, "notes": ["Our DFT code projects the states on free atoms' orbitals, made orthogonal by Löwdin's method, and our own script averages over energy, so counts and shares are approximate.", "A shell's centre is the mean energy of the middle 80% of its filled states, over all its element's atoms, and its marks are the means around their 10% and 90% points. Its count includes its share of the bonds, so a formally empty shell has one too.", "Energies are from the valence-band top, and states are counted down to −12 eV, or −17 for Cl 3p. A shell may have gaps between its marks, so its centre is a mean and needn't be a level. Weight in a distant band can pull a mark far out, and the centre too.", "The U lowers the filled states of the shell that it acts on and raises the empty ones, so these figures depend on its size.", "The shares of the highest filled and the lowest empty state are means over any states that are degenerate with them. Those within 0.3 eV can differ, since a flatter band nearby can outweigh that state.", "The rest of the states lies in shells that aren't named, such as most elements' outer s, or in no orbital, as between the atoms. Most metals' empty p shells aren't projected on, so their neighbours' counts and shares take in part of that weight.", "The empty d shell of Ca is projected on for the shares, and not for the counts.", "The d shell of Ca is wide enough to take in part of the neighbours' states, so its weight in the filled states can be too high.", "The remaining notes are on the crystal's structure and ground state.", "In our tests on five chlorides and bromides, the gap in r²SCAN with a U was up to 1.5 eV too narrow.", "r²SCAN+U can choose the wrong magnetic order, or give one to a crystal that really has none.", "Where Cu is beyond divalent, the gap and the moments can be false: r²SCAN with a U gave both to LaCuO₃, whose films are paramagnetic metals (Wang et al., arXiv:2504.07369, 2025)."], "caution": "The crystal's structure or ground state is in some doubt; see the notes after the results.", "values": {"filled_shells": {"Ag 4d": {"electrons_per_atom": 9.9, "centre_eV": -2.01, "lower_mark_eV": -3.7, "upper_mark_eV": -0.6}, "Cu 3d": {"electrons_per_atom": 9.6, "centre_eV": -2.19, "lower_mark_eV": -4.1, "upper_mark_eV": -0.6}, "Cl 3p": {"electrons_per_atom": 5.6, "centre_eV": -2.84, "lower_mark_eV": -4.4, "upper_mark_eV": -0.8}}, "shares_within_0.3_eV_of_the_valence_band_top_percent": {"Cl 3p": 43, "Cu 3d": 31, "Ag 4d": 24, "the rest": 3}, "shares_within_0.3_eV_of_the_conduction_band_bottom_percent": {"Cu 3d": 53, "Cl 3p": 37, "Ag 4d": 7, "the rest": 2}, "shares_of_the_highest_filled_state_percent": {"Cl 3p": 45, "Cu 3d": 28, "Ag 4d": 25, "the rest": 2}, "shares_of_the_lowest_empty_state_percent": {"Cu 3d": 57, "Cl 3p": 34, "Ag 4d": 5, "the rest": 3}}, "structure": {"cell": {"a": 6.711, "b": 8.422, "c": 8.66, "alpha": 85.95, "beta": 79.78, "gamma": 82.96}, "sites": [["Ag", "2i", 0.2432, 0.2126, 0.2748], ["Ca", "2i", 0.2535, 0.6028, 0.8999], ["Cu", "2i", 0.224, 0.108, 0.7519], ["Cu", "2i", 0.2983, 0.7406, 0.3964], ["Cl", "2i", 0.0897, 0.9337, 0.294], ["Cl", "2i", 0.113, 0.6424, 0.6215], ["Cl", "2i", 0.1354, 0.2981, 0.9619], ["Cl", "2i", 0.362, 0.544, 0.1976], ["Cl", "2i", 0.3893, 0.2491, 0.5507], ["Cl", "2i", 0.3952, 0.8924, 0.8626]], "relaxed_in": "r²SCAN+U (U = 3 eV on Cu)", "starting_structure": "a calculated one from the Alexandria database"}, "ground_state": {"method": "r²SCAN+U", "program": "our DFT code", "energy_above_hull_meV_per_atom": 29, "magnetic_order": "antiferromagnetic", "kind_of_order_is_decided_in_this_method": false}, "notes_on_the_results": {"notes": ["The remaining notes are on the crystal's structure and ground state.", "The crystal's relaxation began in space group C2/c with 20 atoms in the primitive cell, and didn't keep that symmetry.", "The magnetic order is undecided, since the lowest states are too close to rank with confidence.", "The gap depends on the order: in r²SCAN+U and on the same k-points, another state, with a net moment of 1.0 μB per formula unit, has a gap that is 0.22 eV narrower.", "The electrons with a U may settle in several states, and this is the lowest that a search found in this cell."]}, "run_times": {"this_property": ["Our DFT code, r²SCAN+U single point with density of states, 2 runs (40 atoms, 48 k-points, 294-point k-mesh for the density of states, spin-polarised): 10 to 18 min each on 16 vCPUs.", "Of these, the runs added for the analysis of the shells (methods run: r²SCAN+U) used 2.8 vCPU-hours.", "Of these, the runs added for the analysis of the band edges (methods run: r²SCAN+U) used 4.8 vCPU-hours.", "A calculation may also rest on runs that weren't added for it."]}}